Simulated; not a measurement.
{"formula": "MoRh6Zn", "space_group": "P4/mmm", "property": "Bader charges", "method": {"name": "r²SCAN, with Bader's analysis of the density", "program": "our DFT code", "known_error": "In our tests on over 100 crystals, our DFT code's and VASP's mean charges of an element differed by 0.01 e in the median, and by about 0.3 e at most, in perchlorates, where our DFT code's match a calculation with all the electrons."}, "notes": ["Sites are numbered by element in the order of the structure's list, and are given only where an element's atoms differ by 0.05 e or more.", "A Bader charge is not an oxidation state: in a salt it's usually smaller, and in an alloy it also counts how the atoms share the space.", "Our own script averages the atoms' charges, and gives any maximum of the density on a bond between two like atoms of a non-metal or metalloid to those atoms.", "Electrons between the atoms, as in an electride, count as an atom's unless the density has a maximum there."], "values": {"mean_charges_e": {"Mo": 1.1, "Rh": -0.27, "Zn": 0.49}, "charges_of_unlike_sites_e": {"Rh1": -0.3, "Rh2": -0.22, "Rh3": -0.27}, "mean_basin_volumes_Å3": {"Mo": 12.1, "Rh": 14.7, "Zn": 10.7}}, "structure": {"cell": {"a": 3.82, "c": 7.598}, "sites": [["Mo", "1a", 0, 0, 0], ["Rh", "1c", 0.5, 0.5, 0], ["Rh", "1d", 0.5, 0.5, 0.5], ["Rh", "4i", 0, 0.5, 0.2461], ["Zn", "1b", 0, 0, 0.5]], "relaxed_in": "r²SCAN", "starting_structure": "a calculated one from the Alexandria database"}, "ground_state": {"method": "r²SCAN", "program": "our DFT code", "energy_above_hull_meV_per_atom": 18, "magnetic_order": "none"}, "run_times": {"this_property": ["Our DFT code, r²SCAN single point with Bader charges (8 atoms, 810 k-points): 26 s on 4 vCPUs (AMD EPYC)."]}}